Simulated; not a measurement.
{"formula": "BaNb2O3(AsO4)2", "space_group": "R-3m", "property": "refractive index and optical absorption", "method": {"name": "r²SCAN by independent particles, moved to HSE06's gap, without excitons, local fields, phonons or spin–orbit coupling", "program": "dft", "known_error": "In our tests on 54 crystals with direct gaps over 1.2 eV, it missed the refractive index measured below the gap by 3% on average, while Abbe numbers were about a quarter too high, and absorption near the edge was often only half the measured."}, "notes": ["The onsets share the error of HSE06's gap. In our tests on 25 oxides of early transition metals to which it gave 2 to 4 eV, HSE06 missed the measured gap, mostly an edge of absorption, by 0.4 eV on average, and was usually too wide.", "The remaining notes are on the crystal's structure and ground state.", "The gap in r²SCAN is typically 20 to 30% too narrow, by our tests."], "structure": {"cell": {"a": 5.463, "c": 28.889}, "sites": [["Ba", "3a", 0, 0, 0], ["Nb", "6c", 0, 0, 0.1304], ["As", "6c", 0, 0, 0.3977], ["O", "6c", 0, 0, 0.3406], ["O", "9d", 0.5, 0, 0.5], ["O", "18h", 0.1652, 0.8348, 0.0844]], "relaxed_in": "r²SCAN", "starting_structure": "a calculated one, made by putting other elements into a structure from the Materials Project or the Crystallography Open Database and relaxing it with the learned potential PET-OMat"}, "values": {"refractive_index_at_long_wavelengths": 1.92, "electronic_permittivity": 3.68, "refractive_index_at_589_nm": 1.97, "refractive_index_at_589_nm_by_polarisation": {"across c": 1.99, "along c": 1.95}, "birefringence_at_long_wavelengths": 0.025, "birefringence_at_589_nm": 0.04, "abbe_number": 23, "onset_of_direct_absorption_at_1_per_μm_eV": 3.94, "onset_above_band_gap_eV": 0.3, "onset_of_direct_absorption_at_10_per_μm_eV": 4.68, "direct_absorption_at_589_nm_per_μm": 0, "efficiency_of_an_ideal_solar_cell_0.5_μm_thick_by_direct_absorption_percent": 0.1}, "ground_state": {"method": "r²SCAN", "program": "dft", "energy_above_hull_meV_per_atom": 9, "magnetic_order": "none"}, "notes_on_the_results": {"notes": ["Every transition is moved up by 1.05 eV, which makes the least direct gap 3.64 eV, as in HSE06. That is also its band gap.", "The transition across r²SCAN's least direct gap, at Γ, is forbidden or nearly so: its Kane energy 2|p|²/m is under 0.01 eV. The first transition at that point whose mean Kane energy is 1 eV or more lies 1.04 eV higher.", "Direct absorption that is under 1 per μm, but can still matter in a thick piece, begins at the least direct gap of 3.64 eV.", "Some polarisation reaches 1 per μm at 3.93 eV, and at 4.19 eV all of them do, a spread of 0.27 eV. By axis, it is first reached at 3.93 eV across c and 4.19 eV along c.", "Up to 11 eV, the mean ε₂, smoothed, has peaks of 4.2 at 4.9 eV, 4.2 at 6.9 eV and 2.9 at 9.2 eV."]}, "run_times": {"this_property": ["HSE06 single point with band energies (16 atoms, 49 k-points, bands at 4 k-points): 36 s on 16 vCPUs (AMD EPYC).", "r²SCAN single point with independent-particle optics, 2 runs (16 atoms, 64 k-points): 13 s (1 k-point for the optics, 42 empty bands) and 2.7 min (67 empty bands) on 4 vCPUs (AMD EPYC).", "Together these used 21 vCPU-minutes."]}}